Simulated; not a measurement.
{"formula": "Sr3Cu2Zn2As4", "space_group": "P-3m1", "property": "relaxed structure and formation energy", "method": {"name": "r²SCAN", "program": "dft", "known_error": "On compounds other than oxides and halides in our tests, it missed measured formation enthalpies by 0.06 eV per atom and volumes by 1.6% on average. Its competing phases and elements may have used any of our builds. Put on one zero, their energies agreed within 0.13 meV per atom in nine of ten, but about one magnetic run in fifty ended in another state."}, "notes": ["A learned potential took the relaxation's first steps, and DFT finished it. No distortion of lower symmetry was looked for, except any that an order of spins or orbitals brings, so the crystal may be unstable against one.", "The hull is built from a list of measured and predicted phases of these elements, in the same method. Most of those were relaxed by a learned potential and then loosely by DFT, which in a few left the potential's cell as it was.", "In our tests the cohesive energies of 22 transition metals missed by 0.4 eV per atom on average, and a compound carries its elements' errors in proportion.", "A label such as Sr1 counts that element's sites, in the structure's order.", "Our list of phases has no other structure of this formula, so none was compared."], "caution": "Some of these results are doubtful; see the notes after them.", "structure": {"cell": {"a": 4.236, "c": 15.816}, "sites": [["Sr", "1a", 0, 0, 0], ["Sr", "2c", 0, 0, 0.271], ["Cu", "2d", "1/3", "2/3", 0.1364], ["Zn", "2d", "1/3", "2/3", 0.5593], ["As", "2d", "1/3", "2/3", 0.3957], ["As", "2d", "1/3", "2/3", 0.8645]], "relaxed_in": "r²SCAN", "before_relaxation": {"source": "a calculated one from the Open Quantum Materials Database", "space_group": "P-3m1", "cell": {"a": 4.272, "c": 15.844}, "sites": [["Sr", "1a", 0, 0, 0], ["Sr", "2c", 0, 0, 0.2712], ["Cu", "2d", "1/3", "2/3", 0.1366], ["Zn", "2d", "1/3", "2/3", 0.5599], ["As", "2d", "1/3", "2/3", 0.3949], ["As", "2d", "1/3", "2/3", 0.8647]]}}, "values": {"formation_energy_eV_per_atom": -0.887, "energy_above_hull_meV_per_atom": 0, "cohesive_energy_eV_per_atom": 3.4, "band_gap_eV": 0.0, "states_at_fermi_level_per_eV_per_atom": 0.007, "unenhanced_sommerfeld_coefficient_mJ_per_K2_per_mol_of_atoms": 0.016, "density_g_per_cm3": 5.54, "volume_Å3_per_atom": 22.34, "magnetic_order": "none", "dimensions_of_bonding": 3, "is_polar": false, "nearest_neighbours_Å": {"Cu–As": 2.45, "Zn–As": 2.55, "Sr–As": 3.14}, "neighbours": {"Sr1": "6 As at 3.25 Å and 6 Cu at 3.26 Å [SrAs₆ octahedron, angles 81 to 99°]", "Sr2": "6 As (3 at 3.14 and 3 at 3.25 Å) and 3 Cu at 3.24 Å [SrAs₆ octahedron, angles 81 to 97°]", "Cu": "3 As at 2.45 Å [CuAs₃ trigonal plane]", "Zn": "4 As (3 at 2.55 and 1 at 2.59 Å) and 3 Zn at 3.08 Å [ZnAs₄ tetrahedron, angles 106 to 112°]", "As1": "4 Zn (3 at 2.55 and 1 at 2.59 Å) and 3 Sr at 3.14 Å", "As2": "3 Cu at 2.45 Å and 6 Sr at 3.25 Å"}, "shortest_distances_of_other_pairs_Å": {"Sr–Zn": 3.63}, "lowest_mixture_of_other_formulas": [{"formula": "SrCuAs", "space_group": "P6_3/mmc", "share_of_atoms": 0.545, "formation_energy_eV_per_atom": -0.944, "structure_is_from": "the Materials Project"}, {"formula": "SrZn2As2", "space_group": "P-3m1", "share_of_atoms": 0.455, "formation_energy_eV_per_atom": -0.815, "structure_is_from": "the Materials Project"}], "energy_above_that_mixture_meV_per_atom": -1}, "notes_on_the_results": {"notes": ["The states at the Fermi level are averaged over about 0.1 eV. The mesh of k-points doesn't resolve so few, so they and the Sommerfeld coefficient are only rough.", "Through its 6 As, Sr1 shares faces with 2 Sr, edges with 6 Sr and 6 Cu, and corners with 12 Sr (Sr–As–Sr 136°) and 6 Cu. Through its 6 As, Sr2 shares a face with 1 Sr, edges with 6 Sr, 3 Cu and 3 Zn, and corners with 6 Sr (Sr–As–Sr 136°), 3 Cu and 6 Zn. Through its 3 As, Cu shares edges with 6 Sr, and corners with 6 Sr and 6 Cu (Cu–As–Cu 120°). Through its 4 As, Zn shares edges with 3 Sr and 3 Zn, and corners with 6 Sr and 6 Zn (Zn–As–Zn 112°).", "The formation energy is relative to fcc Sr (ferromagnetic in r²SCAN, unlike the real metal; the moments lower that metal by about 8 meV per Sr atom), fcc Cu, hcp Zn and black As (not its usual form).", "The relaxed crystal is itself among the listed phases, one from Alexandria.", "No lower state came from starting with parallel spins.", "Any gap is under 0.05 eV, as the valence and conduction bands touch or nearly do.", "Its bands, in r²SCAN, touch or overlap only slightly, and that functional can close a real gap."]}, "run_times": {"relaxation_and_ground_state": ["The learned potential PET-MAD, first guess at the structure, which DFT may not use (11 atoms): 15 s on 4 vCPUs (AMD EPYC).", "r²SCAN single point, 5 runs (11 atoms): from 13 s (54 k-points, spin-polarised) to 21 s (450 k-points) on 4 vCPUs (AMD EPYC), summing to 85 s.", "r²SCAN relaxation (11 atoms, 98 k-points, 5 steps): 18 s on 4 vCPUs (AMD EPYC).", "r²SCAN relaxation (11 atoms, 225 k-points, 2 steps): 8 s on 16 vCPUs (AMD EPYC).", "r²SCAN single point with band energies, 2 runs (11 atoms, 225 k-points): 14 s (bands at 115 k-points) and 29 s (bands at 378 k-points) on 16 vCPUs (AMD EPYC).", "r²SCAN single point with band energies (11 atoms, 225 k-points, bands at 14 k-points): 16 s on 4 vCPUs (AMD EPYC).", "Together these used 23 vCPU-minutes."]}}